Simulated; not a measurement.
{"material": "Pd(111) on BaO-ended BaSnO₃(001) (cubic perovskite structure)", "family": "metal films on oxides and halides", "design": {"metal": "Pd(111)", "substrate": "BaSnO3(001):BaO"}, "interface": "Pd(111) on BaO-ended BaSnO₃(001) (cubic perovskite structure)", "metal_structure": "fcc", "model": "A clean film on a clean face, at 0 K. It is strained to a common cell with at least six of its atoms to a layer, and never to a smaller one or a multiple of that, even where the two lattices match, so it usually meets the face at many different sites. The work of adhesion is the work to part them, or twice the metal's surface energy if that is less. The contact angle follows from it by the Young–Dupré equation.", "method": "r²SCAN+rVV10 with PAW at 450 eV, in the DFT code. The learned potential PET-MAD searched for the face's reconstruction and the film's placing, and DFT relaxed the lowest that it found, with the ceramic's lower half held and the film's outer layers rigid. There is no dipole correction. Each material's crystal and surface energy, and an insulator's band edges, were calculated once beforehand, and aren't among this design's timed runs.", "check_against_measurements": {"summary": "The work of adhesion was compared with published wetting, mostly read at second hand (Harding 1970, Ogino 1973, Li 1992, Gladkikh 2015, and others). Nearly all is of liquid drops, whose works were divided by 0.78, the median ratio of the liquids' measured tensions to the calculated surface energies. On 46 pairs, changes were 0.73 J/m² off, against 0.84 for predicting none, but changes of substrate alone were no better than predicting none, and Fe, Co and Ni on silica came out about 1 J/m² too low. So the least change is supported only for a change of metal. A single contact angle, fitted to all pairs, does better, at 0.60. Pairs that reacted in the laboratory were left out, though some are allowed here, such as Ti on MgO. The angle was not scored, and the height and the barrier are unchecked. Three pairs that were found later, on Y₂O₃ and BaTiO₃, were missed by 0.4 to 0.6 J/m², and leave those figures nearly as they are. Only 16 of the listed crystals were compared, so the rest are unchecked, as are films of Sb, Bi and compounds.", "properties": {"work of adhesion": {"bar": "missed, with an error in a change of 0.73 J/m² where at most 0.45 was allowed, and 73% of signs right where 80% were needed", "least_change_taken_as_resolved": "0.8 J/m²"}}, "failed": {"a work of adhesion's change between two substrates": "an error in a change of 0.68 J/m², against a bar of 0.45 and 0.60 for predicting no change"}}, "warnings": ["A barrier below about 1 eV may be no barrier at all, since r²SCAN's Fermi level stops near its own conduction edge, which lies up to 0.8 eV below HSE06's."], "work_of_adhesion_J_per_m2": 0.94, "work_to_part_J_per_m2": 0.94, "work_to_part_before_sides_relax_J_per_m2": 1.12, "work_to_part_by_PET_MAD_J_per_m2": 0.5, "contact_angle_degrees": 120, "metal_surface_energy_J_per_m2": 1.89, "ceramic_surface_energy_mean_of_both_faces_J_per_m2": 1.4, "first_layer_above_highest_ceramic_atom_angstrom": 2.49, "first_layer_to_nearest_ceramic_atom": {"Pd–Ba": {"least_angstrom": 2.88, "mean_angstrom": 3.17}, "Pd–O": {"least_angstrom": 2.3, "mean_angstrom": 3.06}, "Pd–Sn": {"least_angstrom": 4.36, "mean_angstrom": 4.92}}, "in_the_top_angstrom_of_a_cell_of_the_bare_face": "1 O and 1 Ba", "area_angstrom2": 101.8, "film_principal_strains": [0.0369, -0.0023], "angle_as_laid_between_film_shortest_in_plane_bond_and_face_shortest_repeat_degrees": 0.0, "k_mesh": [3, 2, 1], "electron_barrier_with_HSE06_edges_eV": 0.47, "ceramic_HSE06_gap_on_its_mesh_eV": 2.64, "barrier_range_over_the_middle_atoms_eV": 0.49, "barrier_definition": "The bulk's HSE06 conduction edge, lined up on the electrostatic potential at the slab's middle atoms, less the slab's r²SCAN+rVV10 Fermi level. The range is the span of those atoms' line-ups. That span is between single sites of a thin, relaxed slab, and isn't the mean's error. In 173 test designs the innermost atoms alone moved the mean by at most about 0.25 eV.", "bulk_HSE06_and_r2SCAN_edges_seconds_on_16_CPUs": 5, "structure_relaxed_by_PET_MAD": {"cell_angstrom": [[-8.237, 0.0, 0.0], [-4.118, -12.355, 0.0], [0.0, 0.0, 26.496]], "elements": ["Ba", "Ba", "Ba", "Ba", "Ba", "Ba", "O", "O", "O", "O", "O", "O", "Sn", "Sn", "Sn", "Sn", "Sn", "Sn", "O", "O", "O", "O", "O", "O", "O", "O", "O", "O", "O", "O", "Ba", "Ba", "Ba", "Ba", "Ba", "Ba", "O", "O", "O", "O", "O", "O", "Sn", "Sn", "Sn", "Sn", "Sn", "Sn", "O", "O", "O", "O", "O", "O", "O", "O", "O", "O", "O", "O", "Pd", "Pd", "Pd", "Pd", "Pd", "Pd", "Pd", "Pd", "Pd", "Pd", "Pd", "Pd", "Pd", "Pd", "Pd", "Pd", "Pd", "Pd", "Pd", "Pd", "Pd", "Pd", "Pd", "Pd", "Pd", "Pd", "Pd", "Pd", "Pd", "Pd", "Pd", "Pd", "Pd", "Pd", "Pd", "Pd", "Pd", "Pd", "Pd", "Pd", "Pd", "Pd", "Pd", "Pd", "Pd", "Pd", "Pd", "Pd", "Pd", "Pd", "Pd", "Pd", "Pd", "Pd", "Pd", "Pd", "Pd", "Pd", "Pd", "Pd"], "positions_angstrom": [[-8.238, -8.239, 11.604], [-8.237, -4.093, 11.54], [-4.116, -8.232, 11.544], [-4.117, -4.009, 11.507], [-8.238, -12.384, 11.537], [-4.118, -12.465, 11.506], [-6.118, -10.327, 11.797], [-6.111, -6.131, 11.796], [-10.35, -10.33, 11.794], [-10.355, -6.132, 11.797], [-2.06, -2.06, 11.637], [-6.171, -2.059, 11.637], [-6.167, -10.3, 9.627], [-6.168, -6.17, 9.628], [-10.302, -10.3, 9.627], [-2.065, -6.17, 9.627], [-2.057, -2.058, 9.591], [-6.176, -2.06, 9.59], [-8.234, -10.275, 9.701], [-8.235, -6.196, 9.703], [-4.116, -10.275, 9.616], [-4.116, -6.195, 9.613], [-4.116, -2.048, 9.547], [-8.235, -2.067, 9.55], [-6.186, -8.235, 9.679], [-6.18, -4.138, 9.592], [-10.279, -8.235, 9.677], [-2.05, -4.137, 9.59], [-2.061, 0.022, 9.594], [-6.169, 0.021, 9.594], [-8.237, -8.237, 7.528], [-8.237, -4.118, 7.528], [-4.118, -8.237, 7.528], [-4.118, -4.118, 7.528], [-4.118, 0.0, 7.528], [0.0, 0.0, 7.528], [-6.178, -10.296, 7.528], [-6.178, -6.177, 7.528], [-10.296, -10.296, 7.528], [-2.059, -6.177, 7.528], [-2.059, -2.059, 7.528], [-6.178, -2.059, 7.528], [-6.177, -10.296, 5.517], [-6.177, -6.178, 5.517], [-10.296, -10.296, 5.517], [-10.296, -6.178, 5.517], [-2.059, -2.06, 5.517], [-6.177, -2.06, 5.517], [-8.236, -10.296, 5.5], [-8.236, -6.178, 5.5], [-4.118, -10.296, 5.5], [-4.118, -6.178, 5.5], [-4.118, -2.059, 5.5], [-8.236, -2.059, 5.5], [-6.177, -8.237, 5.5], [-6.177, -4.119, 5.5], [-10.295, -8.237, 5.5], [-2.059, -4.119, 5.5], [-2.059, -0.0, 5.5], [-6.177, -0.0, 5.5], [-15.085, -8.213, 14.426], [-9.62, -8.213, 14.427], [-16.468, -10.678, 14.404], [-12.351, -8.27, 14.46], [-10.884, -10.629, 13.887], [-9.634, -13.162, 14.334], [-13.817, -10.625, 13.881], [-12.351, -13.178, 14.434], [-10.949, -15.607, 14.327], [-15.068, -13.161, 14.334], [-13.753, -15.606, 14.329], [-8.234, -5.75, 14.413], [-16.469, -15.644, 14.443], [-10.892, -5.832, 13.892], [-13.81, -5.836, 13.89], [-15.074, -6.585, 16.556], [-9.645, -6.583, 16.555], [-8.24, -9.062, 16.605], [-12.361, -6.522, 16.422], [-10.978, -9.094, 16.578], [-9.653, -11.539, 16.514], [-13.738, -9.095, 16.576], [-12.359, -11.432, 16.389], [-10.978, -14.01, 16.593], [-15.065, -11.54, 16.518], [-13.737, -14.009, 16.592], [-12.357, -16.454, 16.554], [-16.476, -13.992, 16.575], [-15.088, -16.527, 16.535], [-17.866, -16.529, 16.53], [-6.868, -4.984, 18.75], [-9.613, -4.984, 18.75], [-8.24, -7.455, 18.75], [-12.359, -4.984, 18.75], [-10.986, -7.455, 18.75], [-9.613, -9.926, 18.75], [-13.731, -7.455, 18.75], [-12.359, -9.926, 18.75], [-10.986, -12.397, 18.75], [-15.104, -9.926, 18.75], [-13.731, -12.397, 18.75], [-12.359, -14.868, 18.75], [-16.477, -12.397, 18.75], [-15.104, -14.868, 18.75], [-17.85, -14.868, 18.75], [-15.104, -8.279, 20.996], [-9.613, -8.279, 20.996], [-16.477, -10.75, 20.996], [-12.358, -8.279, 20.996], [-10.986, -10.75, 20.996], [-9.613, -13.221, 20.996], [-13.731, -10.75, 20.996], [-12.358, -13.221, 20.996], [-10.986, -15.692, 20.996], [-15.104, -13.221, 20.996], [-13.731, -15.692, 20.996], [-8.24, -5.808, 20.996], [-16.477, -15.692, 20.996], [-10.986, -5.808, 20.996], [-13.731, -5.808, 20.996]]}, "structure_relaxed_by_DFT": {"cell_angstrom": [[-8.237, 0.0, 0.0], [-4.118, -12.355, 0.0], [0.0, 0.0, 26.496]], "elements": ["Ba", "Ba", "Ba", "Ba", "Ba", "Ba", "O", "O", "O", "O", "O", "O", "Sn", "Sn", "Sn", "Sn", "Sn", "Sn", "O", "O", "O", "O", "O", "O", "O", "O", "O", "O", "O", "O", "Ba", "Ba", "Ba", "Ba", "Ba", "Ba", "O", "O", "O", "O", "O", "O", "Sn", "Sn", "Sn", "Sn", "Sn", "Sn", "O", "O", "O", "O", "O", "O", "O", "O", "O", "O", "O", "O", "Pd", "Pd", "Pd", "Pd", "Pd", "Pd", "Pd", "Pd", "Pd", "Pd", "Pd", "Pd", "Pd", "Pd", "Pd", "Pd", "Pd", "Pd", "Pd", "Pd", "Pd", "Pd", "Pd", "Pd", "Pd", "Pd", "Pd", "Pd", "Pd", "Pd", "Pd", "Pd", "Pd", "Pd", "Pd", "Pd", "Pd", "Pd", "Pd", "Pd", "Pd", "Pd", "Pd", "Pd", "Pd", "Pd", "Pd", "Pd", "Pd", "Pd", "Pd", "Pd", "Pd", "Pd", "Pd", "Pd", "Pd", "Pd", "Pd", "Pd"], "positions_angstrom": [[-8.236, -8.236, 11.575], [-8.236, -4.098, 11.526], [-4.118, -8.223, 11.528], [-4.118, -4.039, 11.498], [-8.236, -12.378, 11.522], [-4.118, -12.429, 11.502], [-6.13, -10.323, 11.728], [-6.124, -6.133, 11.724], [-10.343, -10.324, 11.728], [-10.349, -6.135, 11.725], [-2.058, -2.06, 11.62], [-6.178, -2.059, 11.619], [-6.17, -10.298, 9.628], [-6.171, -6.17, 9.628], [-10.303, -10.298, 9.627], [-2.066, -6.17, 9.627], [-2.058, -2.058, 9.589], [-6.178, -2.058, 9.589], [-8.237, -10.282, 9.65], [-8.237, -6.19, 9.648], [-4.118, -10.281, 9.583], [-4.118, -6.188, 9.576], [-4.118, -2.05, 9.538], [-8.237, -2.062, 9.538], [-6.188, -8.234, 9.632], [-6.183, -4.128, 9.562], [-10.285, -8.235, 9.632], [-2.054, -4.129, 9.564], [-2.063, 0.016, 9.57], [-6.174, 0.016, 9.569], [-8.237, -8.237, 7.528], [-8.237, -4.118, 7.528], [-4.118, -8.237, 7.528], [-4.118, -4.118, 7.528], [-4.118, 0.0, 7.528], [0.0, 0.0, 7.528], [-6.178, -10.296, 7.528], [-6.178, -6.177, 7.528], [-10.296, -10.296, 7.528], [-2.059, -6.177, 7.528], [-2.059, -2.059, 7.528], [-6.178, -2.059, 7.528], [-6.177, -10.296, 5.517], [-6.177, -6.178, 5.517], [-10.296, -10.296, 5.517], [-10.296, -6.178, 5.517], [-2.059, -2.06, 5.517], [-6.177, -2.06, 5.517], [-8.236, -10.296, 5.5], [-8.236, -6.178, 5.5], [-4.118, -10.296, 5.5], [-4.118, -6.178, 5.5], [-4.118, -2.059, 5.5], [-8.236, -2.059, 5.5], [-6.177, -8.237, 5.5], [-6.177, -4.119, 5.5], [-10.295, -8.237, 5.5], [-2.059, -4.119, 5.5], [-2.059, -0.0, 5.5], [-6.177, -0.0, 5.5], [-15.093, -8.188, 14.342], [-9.618, -8.19, 14.342], [-16.475, -10.672, 14.31], [-12.356, -8.217, 14.406], [-10.916, -10.611, 13.934], [-9.633, -13.148, 14.262], [-13.792, -10.612, 13.935], [-12.356, -13.16, 14.361], [-10.957, -15.578, 14.244], [-15.078, -13.145, 14.262], [-13.757, -15.578, 14.243], [-8.237, -5.743, 14.311], [-16.476, -15.609, 14.355], [-10.92, -5.779, 13.955], [-13.787, -5.781, 13.958], [-15.082, -6.587, 16.473], [-9.635, -6.588, 16.471], [-8.24, -9.076, 16.507], [-12.36, -6.535, 16.387], [-10.972, -9.126, 16.482], [-9.644, -11.549, 16.436], [-13.743, -9.124, 16.483], [-12.36, -11.469, 16.341], [-10.978, -14.029, 16.507], [-15.072, -11.549, 16.437], [-13.737, -14.03, 16.507], [-12.359, -16.465, 16.458], [-16.476, -14.002, 16.49], [-15.084, -16.538, 16.433], [-17.868, -16.536, 16.434], [-6.866, -5.008, 18.646], [-9.612, -5.008, 18.646], [-8.239, -7.479, 18.646], [-12.357, -5.008, 18.646], [-10.984, -7.479, 18.646], [-9.612, -9.95, 18.646], [-13.73, -7.479, 18.646], [-12.357, -9.95, 18.646], [-10.984, -12.421, 18.646], [-15.102, -9.95, 18.646], [-13.73, -12.421, 18.646], [-12.357, -14.892, 18.646], [-16.475, -12.421, 18.646], [-15.102, -14.892, 18.646], [-17.848, -14.892, 18.646], [-15.102, -8.303, 20.893], [-9.611, -8.303, 20.893], [-16.475, -10.774, 20.893], [-12.357, -8.303, 20.893], [-10.984, -10.774, 20.893], [-9.611, -13.245, 20.893], [-13.73, -10.774, 20.893], [-12.357, -13.245, 20.893], [-10.984, -15.716, 20.893], [-15.102, -13.245, 20.893], [-13.73, -15.716, 20.893], [-8.239, -5.832, 20.893], [-16.475, -15.716, 20.893], [-10.984, -5.832, 20.893], [-13.73, -5.832, 20.893]]}, "run_times": ["search of a film's placings with PET-MAD (120 atoms): 118 s on 16 vCPUs (AMD EPYC).", "r²SCAN+rVV10 relaxation of a slab, 5 runs (60 to 120 atoms): 32 to 272 s each on 16 vCPUs (AMD EPYC, Intel Xeon).", "r²SCAN+rVV10 levels of a slab (120 atoms): 88 s on 16 vCPUs (AMD EPYC)."]}